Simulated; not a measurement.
{"formula": "DyH2", "space_group": "Fm-3m", "property": "plasma frequency and Fermi velocity", "method": {"name": "r²SCAN", "program": "Our DFT code and BoltzTraP2 26.3.1", "known_error": "In our tests on 28 metals, its plasma frequencies missed the measured ones by 13% in the median and were mostly too high, most of all in the magnets Fe and FeSn, at 1.7 and 2.6 times the measured."}, "notes": ["BoltzTraP2 interpolated the bands from 195 irreducible k-points. The sums over the Fermi surface are at 300 K, without spin–orbit coupling. The plasma frequency is Drude's, unscreened. All electrons are taken to have one mean free path λ, which isn't calculated. Correlations that make electrons heavier are left out.", "The remaining notes are on the crystal's structure and ground state.", "Dy is calculated as trivalent, with its 4f electrons held in the core, so their moment and levels are left out. Its PAW file is pslibrary's, regenerated with an added f projector that was set by agreement with VASP."], "structure": {"cell": {"a": 5.181}, "sites": [["Dy", "4a", 0, 0, 0], ["H", "8c", 0.25, 0.25, 0.25]], "relaxed_in": "r²SCAN", "starting_structure": "a measured one from the Crystallography Open Database"}, "values": {"plasma_frequency_eV": 4.84, "rms_fermi_velocity_1e5_m_per_s": 7.06, "resistivity_times_mean_free_path_1e-16_ohm_m2": 14.9}, "ground_state": {"method": "r²SCAN", "program": "our DFT code", "energy_above_hull_meV_per_atom": 0, "magnetic_order_without_4f_moments": "none"}, "notes_on_the_results": {"notes": ["On their own k-mesh, these sums have 0.21 states per eV and atom at the Fermi level."]}, "run_times": {"this_property": ["Our DFT code, r²SCAN single point with band energies, 3 runs (3 atoms, 11×11×11 k-mesh): from 7 s (bands at 84 k-points) to 8 s (bands at 320 k-points) on 4 vCPUs (AMD EPYC), summing to 23 s.", "BoltzTraP2, band interpolation and Boltzmann transport, 2 runs (3 atoms, 1 band): 4 s (84 irreducible k-points) and 4 s (195 irreducible k-points) on 4 vCPUs (Intel Xeon).", "Together these used 2.1 vCPU-minutes."]}}